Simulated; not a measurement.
{"formula": "LaCuAl3", "space_group": "I4mm", "property": "phonon spectrum", "method": {"name": "harmonic phonons by finite displacements in r²SCAN", "program": "The DFT code for the forces and phonopy 4.13 for the interpolation, with our own scripts for the force constants and sums", "known_error": "In our tests on crystals that r²SCAN makes metals without moments, the entropy at 298 K was typically 2% from the measured one and at worst 13% too low (13 crystals), the highest optical frequency at Γ, without any longitudinal shift, typically 4% and at worst 14% (14), and the zone's boundary wasn't tested."}, "notes": ["The force constants are from frozen waves at 10 distinct wavevectors, on a superlattice that is at least 12 Å across.", "The electrons are smeared by 0.15 eV, which weakens any anomaly that comes from the Fermi surface.", "The sums over the modes are given whether or not the crystal survives to each temperature, and leave out anharmonicity, thermal expansion and the electrons' part.", "The k-points can move a metal's low modes far: in our tests a denser mesh raised one by half in one metal, and made a large imaginary one real in another.", "An instability that the Fermi surface causes between the calculated wavevectors could be missed, as could a weak one to a uniform strain.", "The Debye temperature is that of a Debye spectrum with the same mean frequency, and can lie far from the usual one, which rests on the sound waves.", "The dispersion's lines are in the reciprocal axes of the conventional cell, and run from Γ up to the wave that doubles the primitive cell. A point with * is interpolated, which is least sure for the lowest branches, and can make a real mode imaginary.", "Wavevectors q are in the reciprocal axes of the conventional cell."], "structure": {"cell": {"a": 4.286, "c": 10.669}, "sites": [["La", "2a", 0, 0, 0], ["Cu", "2a", 0, 0, 0.3655], ["Al", "2a", 0, 0, 0.5937], ["Al", "4b", 0, 0.5, 0.25]], "relaxed_in": "r²SCAN", "starting_structure": "a calculated one from the Materials Project"}, "values": {"has_imaginary_modes": false, "highest_frequency_cm-1": 336, "optical_frequencies_at_gamma_cm-1": [110, 110, 111, 188, 188, 252, 253, 274, 274, 297, 297, 328], "frequencies_at_zone_boundary_cm-1": {"q = (1/2, 1/2, 0)": [90, 107, 110, 123, 143, 150, 194, 224, 230, 234, 248, 295, 302, 307, 332], "q = (0, 0, 1)": [93, 93, 98, 98, 104, 168, 172, 172, 215, 253, 272, 272, 300, 300, 330], "q = (1/2, 0, 1/2)": [94, 95, 109, 121, 128, 155, 176, 212, 221, 256, 279, 285, 299, 303, 335]}, "dispersion_cm-1": {"(ζ, 0, 0)": {"ζ = 0": [0, 0, 0, 110, 110, 111, 188, 188, 252, 253, 274, 274, 297, 297, 328], "ζ = 1/4*": [65, 70, 96, 109, 112, 132, 185, 193, 236, 254, 278, 282, 298, 298, 331], "ζ = 1/2": [87, 95, 114, 120, 131, 153, 176, 212, 221, 256, 281, 285, 298, 303, 336], "ζ = 3/4*": [84, 96, 106, 110, 128, 158, 173, 198, 223, 244, 277, 282, 299, 301, 332], "ζ = 1": [93, 93, 98, 98, 104, 168, 172, 172, 215, 253, 272, 272, 300, 300, 330]}, "(ζ, ζ, 0)": {"ζ = 0": [0, 0, 0, 110, 110, 111, 188, 188, 252, 253, 274, 274, 297, 297, 328], "ζ = 1/8*": [48, 51, 75, 109, 117, 119, 184, 193, 246, 249, 278, 278, 297, 298, 329], "ζ = 1/4": [84, 90, 102, 123, 130, 131, 184, 204, 237, 240, 274, 286, 300, 301, 332], "ζ = 3/8*": [93, 104, 112, 120, 140, 145, 193, 215, 233, 234, 258, 292, 301, 305, 332], "ζ = 1/2": [90, 107, 110, 123, 143, 150, 194, 224, 230, 234, 248, 295, 302, 307, 332]}, "(0, 0, ζ)": {"ζ = 0": [0, 0, 0, 110, 110, 111, 188, 188, 252, 253, 274, 274, 297, 297, 328], "ζ = 1/4*": [30, 30, 39, 110, 110, 120, 187, 187, 249, 252, 274, 274, 298, 298, 327], "ζ = 1/2": [57, 57, 73, 109, 109, 139, 182, 182, 238, 252, 273, 273, 299, 299, 328], "ζ = 3/4*": [80, 80, 96, 105, 105, 158, 175, 175, 223, 253, 273, 273, 300, 300, 329], "ζ = 1": [93, 93, 98, 98, 104, 168, 172, 172, 215, 253, 272, 272, 300, 300, 330]}}, "density_of_states": {"bin_width_cm-1": 20, "percent_of_modes": [0, 0, 1, 3, 8, 14, 9, 6, 2, 7, 4, 8, 6, 6, 11, 8, 7]}, "mean_frequency_cm-1": 202, "mean_frequency_by_element_cm-1": {"La": 112, "Cu": 156, "Al": 247}, "debye_temperature_of_the_mean_frequency_K": 387, "widest_gap_cm-1": 20, "branch_groups": [{"branches": 14, "range_cm-1": [0, 307], "kinetic_energy_percent": {"Al": 58, "La": 21, "Cu": 21}}, {"branches": 1, "range_cm-1": [327, 336], "kinetic_energy_percent": {"Al": 94}}], "zero_point_energy_meV_per_atom": 37.5, "vibrational_free_energy_meV_per_atom": {"50 K": 37, "100 K": 35, "200 K": 19, "298 K": -6, "600 K": -126, "1000 K": -345}, "vibrational_entropy_J_per_K_mol_atoms": {"50 K": 2.2, "100 K": 8.5, "200 K": 20.5, "298 K": 29.2, "600 K": 45.8, "1000 K": 58.4}, "isochoric_heat_capacity_J_per_K_mol_atoms": {"50 K": 5.3, "100 K": 13.4, "200 K": 20.6, "298 K": 22.8, "600 K": 24.4, "1000 K": 24.7}, "isochoric_specific_heat_at_298_K_J_per_g_K": 0.403, "mean_on_site_force_constant_N_per_m": {"La": 114, "Cu": 107, "Al": 104}, "rms_displacement_along_one_axis_at_298_K_Å": {"La": 0.074, "Cu": 0.087, "Al": 0.086}, "rms_displacement_along_one_axis_at_0_K_Å": {"La": 0.034, "Cu": 0.045, "Al": 0.053}, "rms_displacement_by_axis_at_298_K_Å": {"La": {"c": 0.081, "perpendicular to c": 0.07}, "Cu": {"c": 0.085, "perpendicular to c": 0.088}, "Al": {"c": 0.086, "perpendicular to c": 0.087}}}, "ground_state": {"method": "r²SCAN", "program": "dft", "energy_above_hull_meV_per_atom": 0, "magnetic_order": "none"}, "notes_on_the_results": {"notes": ["The zone's boundary is listed only where a wave doubles the cell. The softest mode there has 58% of its kinetic energy on La, 22% on Al and 20% on Cu, and moves the atoms mostly along c. La moves furthest."]}, "run_times": {"this_property": ["r²SCAN single point (5 atoms, 1,024 k-points): 14 s on 4 vCPUs (AMD EPYC).", "r²SCAN single point, 58 runs: from 11 s (5 atoms, 1,024 k-points) to 85 s (20 atoms, 256 k-points) on 16 vCPUs (AMD EPYC), summing to 34 min.", "phonopy, phonon spectrum and thermal properties from given force constants (5 atoms): 2 s on 4 vCPUs (AMD EPYC).", "phonopy, phonon density of states from given force constants (5 atoms): 2 s on 4 vCPUs (AMD EPYC).", "phonopy, phonon dispersion from given force constants (5 atoms): 2 s on 4 vCPUs (AMD EPYC).", "Together these used 9.0 vCPU-hours."]}}